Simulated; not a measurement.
{"formula": "Sr2Rh2As", "space_group": "C2/c", "property": "plasma frequency and Fermi velocity", "method": {"name": "r²SCAN", "program": "The DFT code and BoltzTraP2 26.3.1", "known_error": "In our tests on 28 metals, its plasma frequencies missed the measured ones by 13% in the median and were mostly too high, most of all in the magnets Fe and FeSn, at 1.7 and 2.6 times the measured."}, "notes": ["BoltzTraP2 interpolated the bands from 4991 irreducible k-points. The sums over the Fermi surface are at 300 K, without spin–orbit coupling. The plasma frequency is Drude's, unscreened. All electrons are taken to have one mean free path λ, which isn't calculated. Correlations that make electrons heavier are left out."], "structure": {"cell": {"a": 9.957, "b": 5.962, "c": 7.793, "beta": 101.78}, "sites": [["Sr", "8f", 0.1501, 0.1301, 0.1471], ["Rh", "8f", 0.1225, 0.368, 0.5043], ["As", "4e", 0, 0.5933, 0.25]], "relaxed_in": "r²SCAN", "starting_structure": "a calculated one from the Alexandria database"}, "values": {"plasma_frequency_eV": 1.56, "rms_fermi_velocity_1e5_m_per_s": 3.57, "resistivity_times_mean_free_path_1e-16_ohm_m2": 80.3, "lowest_plasma_frequency_eV": 1.14, "highest_plasma_frequency_eV": 2.0, "resistivity_times_mean_free_path_along_best_axis_1e-16_ohm_m2": 53.9, "resistivity_times_mean_free_path_along_worst_axis_1e-16_ohm_m2": 130}, "ground_state": {"method": "r²SCAN", "program": "dft", "energy_above_hull_meV_per_atom": 64, "magnetic_order": "none"}, "notes_on_the_results": {"notes": ["The plasma frequency is 2.00 eV at 22° from c, 1.41 at 9° from [101] and 1.14 along b, with a root mean square of 1.56. On their own k-mesh, these sums have 0.16 states per eV and atom at the Fermi level.", "The resistivity times λ is 53.9 × 10⁻¹⁶ Ω m² at 16° from c, 90.0 at 16° from the normal to the bc plane and 130 along b, with a harmonic mean of 80.3."]}, "run_times": {"this_property": ["r²SCAN single point with band energies, 13 runs (10 atoms, 196 k-points): from 11 s (bands at 277 k-points) to 36 s (bands at 1,247 k-points) on 16 vCPUs (AMD EPYC), summing to 5.3 min.", "BoltzTraP2, band interpolation and Boltzmann transport, 4 runs (10 atoms, 5 bands): from 3 s (93 irreducible k-points) to 24 s (2,017 irreducible k-points) on 4 vCPUs (AMD EPYC), summing to 35 s.", "BoltzTraP2, band interpolation and Boltzmann transport (10 atoms, 5 bands, 4,991 irreducible k-points): 72 s on 32 vCPUs (AMD EPYC).", "Together these used 2.1 vCPU-hours."]}}